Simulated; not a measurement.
{"formula": "C6H9N3S3", "space_group": "P6_3/m", "property": "Bader charges", "method": {"name": "r²SCAN+rVV10, with Bader's analysis of the density", "program": "our DFT code", "known_error": "In our tests on over 100 crystals, our DFT code's and VASP's mean charges of an element differed by 0.01 e in the median, and by about 0.3 e at most, in perchlorates, where our DFT code's match a calculation with all the electrons."}, "notes": ["Sites are numbered by element in the order of the structure's list, and are given only where an element's atoms differ by 0.05 e or more.", "A Bader charge is not an oxidation state: in a salt it's usually smaller, and in an alloy it also counts how the atoms share the space.", "Our own script averages the atoms' charges, and gives any maximum of the density on a bond between two like atoms of a non-metal or metalloid to those atoms.", "The remaining notes are on the crystal's structure and ground state.", "In a crystal of molecules, the gap in r²SCAN+rVV10 was typically 35 to 45% narrower than by G₀W₀ in our tests."], "structure": {"cell": {"a": 8.728, "c": 6.669}, "sites": [["C", "6h", 0.0462, 0.1659, 0.25], ["C", "6h", 0.4786, 0.0817, 0.25], ["H", "6h", 0.464, 0.4188, 0.25], ["H", "12i", 0.1577, 0.6682, 0.6159], ["N", "6h", 0.1767, 0.1263, 0.25], ["S", "6h", 0.1217, 0.392, 0.25]], "relaxed_in": "r²SCAN+rVV10", "starting_structure": "a measured one from the Crystallography Open Database"}, "values": {"mean_charges_e": {"C": 0.43, "H": 0.08, "N": -1.26, "S": 0.15}, "charges_of_unlike_sites_e": {"C1": 1.02, "C2": -0.16}, "mean_basin_volumes_Å3": {"C": 8.3, "H": 5.8, "N": 14.5, "S": 24.8}}, "ground_state": {"method": "r²SCAN+rVV10", "program": "our DFT code", "energy_above_hull_meV_per_atom": 180, "magnetic_order": "none"}, "notes_on_the_results": {"notes": ["The remaining notes are on the crystal's structure and ground state.", "Its volume ends 8% smaller than in the measured structure from which it began. The calculation leaves out thermal and zero-point expansion."]}, "run_times": {"this_property": ["Our DFT code, r²SCAN+rVV10 single point with Bader charges (42 atoms, 150 k-points): 16 s on 16 vCPUs (AMD EPYC)."]}}